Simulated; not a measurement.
{"title": "Selective deposition: a molecule's loss from a full layer of butanal on bare Co(0001), by H₂ [hydrogen]", "notation": "A star marks what is bound to the surface. Where an atom or a bond is called the face's, it may be the layer's.", "scope": "Only a few sorts of loss were searched, and “the by-product” is whatever leaves the layer. The co-reactant has to react within the layer. Any that splits elsewhere on the metal and diffuses in is left out. No other isomer of what leaves was searched.", "series": [{"series": "Selective deposition: a molecule's loss from a layer of butanal on each surface, by H₂ [hydrogen]", "what_changes": "the surface"}, {"series": "Selective deposition: a molecule's loss from a layer of each inhibitor on bare Co(0001), by H₂ [hydrogen]", "what_changes": "the inhibitor"}, {"series": "Selective deposition: a molecule's loss from a layer of butanal on bare Co(0001), by each co-reactant", "what_changes": "the co-reactant"}], "method": {"slab": "The slab was cut from the bulk crystal, with 4 atomic layers. The lowest 2 are held at the bulk's places. Its pattern was then repeated in a wider cell. It carries a layer of C₄H₇O from butanal, held by C–Co and O–Co bonds (butanal → C₄H₇O* + ½ H₂), with 9 in the cell, or 6.1 per nm². Learned potentials proposed that packing, and it's full by our own criterion. For each sort of loss up to three molecules were tried, from the half that the potential finds better held (or the nearest pairs, for a disulfide), and the easiest is given. A weaker one may go sooner, and the last ones later. For this record DFT relaxed all but the 56 held atoms of the slab's 220 (Co₁₁₂C₃₆H₆₃O₉), in a periodic cell of 13.03 by 13.03 Å at 120° (1.47 nm²) that is 27.5 Å high.", "dft": "Plane-wave PAW DFT in our DFT code, with a cutoff of 540 eV (around which the plane waves fade out), a 2×2 mesh of k-points shifted from Γ by 0.5 and 0.5 of a step, Gaussian smearing of 0.2 eV and a dipole correction. Each gas is one molecule in a box, at the same cutoff. Structures were converged on r²SCAN+rVV10's own forces, to 0.03 eV/Å unless a doubt says otherwise, by our optimiser, in which a learned potential only chooses the next point. Each energy is then a single point with a search for lower electronic states, magnetic ones included. That search keeps the slab's magnetic order.", "search_for_poses": "The bound state is the lowest unreacted one that the searches for reactions met, so only places near the reacting sites were tried.", "search_for_reactions": "The sorts of reaction were chosen by rule, from the molecule's groups and the face's sites. Each was searched with the potential PET-MAD (PET-MAD-S 1.6, learned from r²SCAN without spin), with D3(BJ) added, from many docked starts at a few sites of each kind, by climbing from half-made bonds and by driving them. DFT followed the likeliest paths of the likeliest sorts, going by their tops and by how firmly their products are held. A product is its own path's, where one was joined, and a lower one may lie at another site. A saddle has a negative curvature in DFT, and was followed down on both sides. No barrier was searched for between the gas, the bound state and a path's own start. A lower path, or another reaction altogether, may exist.", "warnings": "The optimiser's points go through the program's interface for dynamics, which can warn of a trajectory's energy whenever the search jumps to an unrelated structure. A real change of electronic state at a given structure shows against its single point, and is then listed as a doubt.", "states": "All of these are r²SCAN+rVV10's, unless a key names another method. An atom's number is its place in the cell, and a bonded neighbour is any atom within about 1.3 times the sum of the covalent radii, which at a saddle can be a mere contact. An imaginary wavenumber is from DFT's curvature along a direction that the optimiser's model gave, so its size is a lower limit. Atoms' moments are Hirshfeld's. The dipole is the whole cell's, and is positive where its positive end is on top. Lists of vibrations hold the other atoms still, and so can give a smaller imaginary one. Positions are those of the molecule and the atoms that hold it, with the vacuum along +z."}, "known_errors": ["This method's transition states missed our check against measurements: r²SCAN+rVV10 put 18 of 19, mostly of small molecules on silicon and metals, lower against the gas than experiments do, and was off by 0.38 eV on average (76% of their mean size, or 3.7 decades in a rate at 250 °C), and rev-vdW-DF2 by 0.30 eV (59%). A second check judged r²SCAN+rVV10's mean errors by pass marks that we fixed beforehand. Its measurements are mostly of small molecules, and its desorptions mostly of weakly bound ones, near 200 K. The 55 free-energy barriers to desorption from metals were 22% off, mostly too high, which passes, but is no better than guessing one value for all (rev-vdW-DF2 was 30% off, mostly too low, and misses). Without Au and Ag r²SCAN+rVV10's error is 32%, which would miss. The 31 on bare oxides and graphite were 18% off, which passes (rev-vdW-DF2 was 29% off, and misses). The 20 prefactors of desorption were 1.5 decades off, mostly too high, which only just passes, but is no better than guessing one value for all. The 16 free-energy barriers to a first reaction on metals were 26% off, mostly too low, which misses (rev-vdW-DF2 was 26% off, mostly too low, and misses). The 14 free-energy barriers to a layer's decomposition on metals were 51% off, mostly too high, which misses, and is no better than guessing one value for all (rev-vdW-DF2 was 50% off, and misses). The worst was four times too high, in a perfect layer that left its fragments no free site, and 3 more layers gave no value. The 10 chances that a precursor reacts at a collision were 4.2 decades off, too high in 8, which misses, and is no better than guessing one value for all (rev-vdW-DF2 was 4.0 decades off, too high in 8, and misses). About half of those references are our estimates from the dose that saturates a face, whereas the calculation is for its best site. The 12 chances that H₂ or CH₄ reacts at a collision with a metal were 1.6 decades off, too high in 12, which passes (rev-vdW-DF2 was 1.0 decades off, too high in 10, and passes). The 43 full layers' densities were 27% off, which misses. On metals the outcome was right for 42 of 43 molecules that react on heating, and 18 of 27 that leave whole, which misses. Another 5 of its slowest cases hadn't ended. No rate was checked for a precursor of Mo, Ru or Hf, on a native oxide, or for any precursor on a layer.", "Four cases with cobalt's spin, three of them on its oxide, were repeated in VASP as r²SCAN+rVV10 single points. Of their 14 energies, 12 agree within 0.03 eV (by 1% of their mean size, on average). The other two are 0.4 and 1.1 eV higher in VASP (32% and 24%), which kept another spin in the first, and probably another electronic state in the second. Two repeats on the metal didn't finish.", "Outside the rates, energies are electronic ones, extrapolated to no smearing, with no zero-point, thermal or entropy terms and no spin–orbit coupling. They hold for this slab and coverage, and the slab's size wasn't varied for this case.", "The layer is one small, perfect patch, and its neighbours' rearranging adds noise to every energy. A molecule beside a gap, a step or an earlier loss may go much sooner. One that has made further bonds to the face or to its neighbours, which this layer leaves out, may go much later.", "These are calculated steps on ideal slabs, and no forecast of whether or where a film grows, even where the methods agree. A rule that we built on such steps called 22 of 50 published cases of selective deposition rightly (44%), where always saying “no selectivity” gets 25."], "doubts": ["Some of these results are doubtful; see the notes after them."], "reactions": [{"sort": "the group's replacement by the co-reactant", "equation": "C₄H₇O* + H₂ → butanal + H*", "outcome": "DFT joined no sound path from the reactants to the product. A further search near the proposed top found a saddle. The product has a lower form, which a learned potential found and DFT relaxed, and the way to it wasn't calculated.", "doubts": ["Some of these results are doubtful; see the notes after them."], "reference": "Its energies count from another form of the surface, 0.10 eV below the prepared one in r²SCAN+rVV10.", "values": [{"quantity": "energy of the highest saddle, from the reactants apart", "eV": {"r²SCAN+rVV10": 0.46, "optB88-vdW": 0.19, "rev-vdW-DF2": 0.08, "RPBE": 0.47}, "agreement": "The slab's 3 methods with dispersion agree on the sign, and span 0.38 eV, or 83% of r²SCAN+rVV10's value. RPBE, without dispersion, has the same sign as r²SCAN+rVV10."}, {"quantity": "reaction energy with the by-product in the gas, from the reactants apart", "eV": {"r²SCAN+rVV10": 0.49, "optB88-vdW": 0.24, "rev-vdW-DF2": 0.03, "RPBE": -2.25}}, {"quantity": "the same, with the product in its settled form", "eV": {"r²SCAN+rVV10": 0.29, "optB88-vdW": 0.2, "rev-vdW-DF2": -0.01, "RPBE": -2.12}}], "notes": ["The search met a form of the surface 0.10 eV below the one that it began from, and energies count from the lower. A state that doesn't share that form may be too high by about as much."], "states": [{"state": "the saddle", "lengths_Å": {"H222–C176": 1.37, "H221–H222": 2.02, "H221–Co110": 1.7, "C176–Co107": 1.94, "C176–Co110": 2.12, "O177–Co106": 2.07, "O177–Co110": 2.16}, "imaginary_wavenumber_per_cm": 397, "bonded_neighbours_Å": {"Co106": "O177 2.07, 9 Co at 2.42 to 2.51", "Co107": "C176 1.94, 9 Co at 2.37 to 2.50", "Co110": "H222 1.67, H221 1.70, C176 2.12, O177 2.16, 9 Co at 2.45 to 2.56", "H222": "C176 1.37, Co110 1.67"}, "bader_charges_e": {"Co106": 0.28, "Co107": 0.09, "Co110": 0.31, "C176": 0.36, "O177": -1.13, "H221": -0.28, "H222": -0.14}, "moments_muB": {"cell": 197.59, "Co106": 1.92, "Co107": 1.44, "Co110": 1.66, "C176": -0.03, "O177": 0.08, "H221": -0.01, "H222": 0.01}, "work_function_eV": 3.53, "dipole_e_Å": 1.32}, {"state": "the surface after the step", "is": "a minimum", "lengths_Å": {"H221–Co86": 1.73}, "bonded_neighbours_Å": {"Co86": "H221 1.73, 9 Co at 2.39 to 2.46", "Co87": "H221 1.74, 9 Co at 2.39 to 2.47", "Co109": "H221 1.74, 9 Co at 2.37 to 2.46", "H221": "Co86 1.73, Co87 1.74, Co109 1.74"}, "bader_charges_e": {"Co86": 0.1, "Co87": 0.13, "Co109": 0.13, "H221": -0.36}, "moments_muB": {"cell": 198.23, "Co86": 1.79, "Co87": 1.8, "Co109": 1.78, "H221": 0.0}, "work_function_eV": 3.59, "cell's_moment_by_method_muB": {"r²SCAN+rVV10": 198.2, "rev-vdW-DF2": 178.5, "optB88-vdW": 177.5, "RPBE": 181.4}, "dipole_e_Å": 1.26, "other_bonds_since_the_reactants": "Co87–H221 and Co109–H221 formed, and Co111–C188 and Co111–O189 parted"}, {"state": "the settled product", "bonded_neighbours_Å": {"Co86": "H221 1.72, 9 Co at 2.39 to 2.47", "Co87": "H221 1.73, 9 Co at 2.40 to 2.48", "Co109": "H221 1.74, 9 Co at 2.37 to 2.46", "H221": "Co86 1.72, Co87 1.73, Co109 1.74"}, "bader_charges_e": {"Co86": 0.09, "Co87": 0.13, "Co109": 0.14, "H221": -0.35}, "moments_muB": {"cell": 198.42, "Co86": 1.79, "Co87": 1.8, "Co109": 1.79, "H221": 0.0}, "work_function_eV": 3.57, "dipole_e_Å": 1.28}], "vibrations_at_its_top": {"method": "r²SCAN+rVV10, harmonic, with imaginary wavenumbers written as negative", "note": "The whole molecule that moves in these is another of the layer's. Of the one that reacts, only the atoms at or beside its changing bonds move.", "moving_atoms": "C5H9CoO2", "zero_point_energy_less_the_reactants_eV": 0.1}, "notes_on_the_results": {"doubts": ["Its saddle is that of one stage of the reaction, and wasn't joined to the reactants and the product, so a higher one may lie on the way.", "As the surface before the step was relaxed, Co96–O165 and Co111–C188 formed, so it may differ from its description."]}}], "rates": {"about": "Rates are by transition-state theory, from each named method's energies on r²SCAN+rVV10's structures, with a value for each temperature. The spread is the range of the methods' logarithms. rev-vdW-DF2 and optB88-vdW are close kin, so their agreement shows little. Gases are ideal, with their translation, rigid rotation, symmetry number and spin. Calculated vibrations are r²SCAN+rVV10's harmonic ones, of the whole molecule and of the surface's light atoms that it engages. A small imaginary one counts as real, and any under 50 cm⁻¹ is raised to that. Every site is taken to cover 0.2 nm², to match the calculated one, to ignore its neighbours and to trap each molecule that strikes it while it's empty. Desorption follows from that by detailed balance. “At once” marks a constant over kT/h, about 10¹³ s⁻¹, where this theory fails and no spread is given. A reaction's rate is how fast an unreacted site is converted for good, if that were its only reaction. A layer's group that leaves as a molecule counts as lost only once it's in the gas. The rate includes the wait for a molecule, so it can't exceed the collisions, and methods that all reach that limit may still differ on the barrier. Tunnelling, other conformers and a weakly bound molecule's free gliding are left out, so the spread isn't the whole error. These are single steps on an ideal face, and not rates of growth.", "celsius": [150, 250, 350, 450], "gas_pressure_Pa": 10, "log10_collisions_with_a_site_per_second": [5.3, 5.2, 5.2, 5.1], "reactions": [{"equation": "C₄H₇O* + H₂ → butanal + H*", "vibrations": "calculated", "log10_chance_that_a_colliding_molecule_reacts_before_it_leaves": {"r²SCAN+rVV10": [-8.6, -7.5, -6.7, -6.2], "rev-vdW-DF2": [-4.1, -3.8, -3.7, -3.5], "optB88-vdW": [-5.4, -4.9, -4.6, -4.3], "spread": [4.5, 3.7, 3.0, 2.7]}, "log10_rate_per_site_per_second": {"r²SCAN+rVV10": [-3.4, -2.3, -1.6, -1.0], "rev-vdW-DF2": [1.1, 1.4, 1.5, 1.6], "optB88-vdW": [-0.2, 0.3, 0.6, 0.8], "spread": [4.5, 3.7, 3.1, 2.6]}}]}, "notes_on_the_results": {"doubts": ["The layer is crowded, in that its weakest molecule gains 0.4 eV less than a lone one in r²SCAN+rVV10. Any one molecule's loss can relieve that, so a fast loss may only thin the layer.", "No bound state of the whole molecule was found."]}, "run_times": ["r²SCAN+rVV10 relaxation in our DFT code, with the learned potential PET-MAD choosing the steps, 8 runs (209 to 222 atoms): 1,505 to 3,802 s each on 32 vCPUs (AMD EPYC, Intel Xeon).", "r²SCAN+rVV10 single point in our DFT code, with a search for lower electronic states, 9 runs (209 to 222 atoms): 464 to 1,167 s each on 32 vCPUs (AMD EPYC, Intel Xeon).", "r²SCAN+rVV10 relaxation of a molecule in our DFT code, with the learned potential PET-MAD choosing the steps, 2 runs (2 to 13 atoms): 13 to 27 s each on 8 vCPUs (AMD EPYC).", "r²SCAN+rVV10 single point of a molecule in our DFT code, with a search for lower electronic states, 2 runs (2 to 13 atoms): 18 to 24 s each on 8 vCPUs (AMD EPYC).", "search for the step's paths with the learned potential PET-MAD and D3(BJ) (222 atoms): 15,560 s on 32 vCPUs (Intel Xeon).", "r²SCAN+rVV10 search for saddles and their ends in our DFT code, with the learned potential PET-MAD choosing the steps (222 atoms): 54,158 s on 32 vCPUs (Intel Xeon).", "search for the lowest product with the learned potential PET-MAD and D3(BJ) (222 atoms): 1,381 s on 32 vCPUs (AMD EPYC).", "r²SCAN+rVV10 search near a path's top in our DFT code, with the learned potential PET-MAD choosing the steps (222 atoms): 5,168 s on 32 vCPUs (AMD EPYC).", "rev-vdW-DF2 single point in our DFT code, with a search for lower electronic states, 4 runs (209 to 222 atoms): 265 to 354 s each on 32 vCPUs (AMD EPYC, Intel Xeon).", "optB88-vdW single point in our DFT code, with a search for lower electronic states, 4 runs (209 to 222 atoms): 284 to 380 s each on 32 vCPUs (AMD EPYC).", "RPBE single point in our DFT code, with a search for lower electronic states, 4 runs (209 to 222 atoms): 241 to 423 s each on 32 vCPUs (AMD EPYC, Intel Xeon).", "anneals by molecular dynamics, and relaxations with a learned potential, and not DFT (209 atoms): 64 s on one shared H100.", "rev-vdW-DF2 single point of a molecule in our DFT code, with a search for lower electronic states, 2 runs (2 to 13 atoms): 10 to 22 s each on 8 vCPUs (AMD EPYC).", "optB88-vdW single point of a molecule in our DFT code, with a search for lower electronic states, 2 runs (2 to 13 atoms): 10 to 22 s each on 8 vCPUs (AMD EPYC).", "RPBE single point of a molecule in our DFT code, with a search for lower electronic states, 2 runs (2 to 13 atoms): 6 to 12 s each on 8 vCPUs (AMD EPYC).", "r²SCAN+rVV10 force constants by finite differences in our DFT code, 6 runs (209 to 222 atoms): 988 to 4,487 s each on 32 vCPUs (AMD EPYC).", "r²SCAN+rVV10 force constants by finite differences in our DFT code, 2 runs (2 to 13 atoms): 25 to 339 s each on 8 vCPUs (AMD EPYC)."]}